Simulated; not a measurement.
{"formula": "AlAtBr6", "space_group": "P2_1", "property": "relaxed structure and formation energy", "method": {"name": "r²SCAN+rVV10", "program": "our DFT code", "known_error": "On crystals of molecules or chains in our tests, it missed measured formation enthalpies by 0.07 eV per atom and volumes by 3% on average."}, "notes": ["The values with spin–orbit coupling rest on a further run, with no atom moved. All the others leave it out. In our tests on six compounds, our DFT code and VASP differed by 0.01 eV per atom on average in the coupling's effect on the formation energy.", "The hull is built from a list of measured and predicted phases of these elements, in the same method. Most of those were relaxed by a learned potential and then loosely by DFT, which in a few left the potential's cell as it was.", "A label such as Br1 counts that element's sites, in the structure's order.", "Our list of phases has no other structure of this formula, so none was compared.", "Nearly all the compounds of At from which the hull is built are copies of like elements' compounds, so a missing competing phase is likelier than usual.", "Spin–orbit coupling, left out unless a result names it, is strong in At. In our r²SCAN tests it raised four astatides' formation energies by 0.2 eV per At atom, lowered KAtF₄'s by as much, and narrowed the astatides' gaps by up to 0.9 eV.", "Astatine has no stable isotope, so this crystal is radioactive.", "The gap of a halide in r²SCAN+rVV10 is typically 25 to 35% too narrow, by our tests.", "With spin–orbit coupling a gap in r²SCAN+rVV10 is usually too narrow, so it needn't be nearer the real one than the gap without."], "structure": {"cell": {"a": 6.382, "b": 11.591, "c": 7.437, "beta": 97.4}, "sites": [["Al", "2a", 0.0889, 0, 0.0201], ["At", "2a", 0.5208, 0.8453, 0.6969], ["Br", "2a", 0.1903, 0.1292, 0.8185], ["Br", "2a", 0.198, 0.8116, 0.9553], ["Br", "2a", 0.205, 0.0418, 0.3155], ["Br", "2a", 0.1741, 0.397, 0.4913], ["Br", "2a", 0.306, 0.7103, 0.4612], ["Br", "2a", 0.2829, 0.4925, -0.0071]], "relaxed_in": "r²SCAN+rVV10", "before_relaxation": {"source": "a guess, made by putting other elements into another crystal's structure, with its cell estimated from like compounds, by learned potentials and a fit to DFT's volumes", "space_group": "P2_1", "cell": {"a": 6.504, "b": 12.021, "c": 7.572, "beta": 99.22}, "sites": [["Al", "2a", 0.0784, 0, 0.0131], ["At", "2a", 0.4962, 0.8501, 0.7023], ["Br", "2a", 0.1668, 0.1205, 0.8074], ["Br", "2a", 0.1888, 0.818, 0.9548], ["Br", "2a", 0.2007, 0.0452, 0.3015], ["Br", "2a", 0.2221, 0.3982, 0.4959], ["Br", "2a", 0.2665, 0.722, 0.4719], ["Br", "2a", 0.2862, 0.494, 0.0011]]}}, "values": {"formation_energy_eV_per_atom": -0.707, "energy_above_hull_meV_per_atom": 0, "band_gap_eV": 1.99, "gap_is_direct": false, "least_direct_gap_eV": 2.05, "density_g_per_cm3": 4.36, "volume_Å3_per_atom": 34.1, "magnetic_order": "none", "formation_energy_with_spin_orbit_eV_per_atom": -0.73, "band_gap_with_spin_orbit_eV": 1.78, "least_direct_gap_with_spin_orbit_eV": 1.82, "dimensions_of_bonding": 1, "is_polar": true, "nearest_neighbours_Å": {"Al–Br": 2.27, "At–Br": 2.6}, "neighbours": {"Al": "4 Br (1 at 2.27, 1 at 2.28 and 2 at 2.36 Å) [AlBr₄ tetrahedron, angles 104 to 114°]", "At": "4 Br (2 at 2.60 to 2.61 and 2 at 3.01 to 3.02 Å, the nearest two 98° apart)", "Br1 and Br3": "1 Al at 2.27 to 2.28 Å", "Br2 and Br6": "1 Al at 2.36 Å and 1 At at 3.01 to 3.02 Å (Al–Br–At 105 to 112°)", "Br4 and Br5": "1 At at 2.60 to 2.61 Å"}, "lowest_mixture_of_other_formulas": [{"formula": "AlBr3", "space_group": "C2/m", "share_of_atoms": 0.5, "formation_energy_eV_per_atom": -1.246, "structure_is_by_analogy": true}, {"formula": "AtBr3", "space_group": "P-1", "share_of_atoms": 0.5, "formation_energy_eV_per_atom": -0.162, "structure_is_by_analogy": true}], "energy_above_that_mixture_meV_per_atom": -3}, "notes_on_the_results": {"notes": ["DFT reaches this structure both by itself and after a learned potential has taken the relaxation's first steps. No distortion of lower symmetry was looked for, except any that an order of spins or orbitals brings, so the crystal may be unstable against one.", "Through its 4 Br, Al shares corners with 2 At. Through its 4 Br, At shares corners with 2 Al.", "The strongest bonds, judged by their lengths, form chains, and the shortest contact between those is Br–Br at 3.41 Å.", "The formation energy is relative to fcc Al, solid At₂ (a calculated form, as the solid has never been made) and solid Br₂.", "The AlBr₃ in the mixture lies 26 meV per atom below a measured form, which is in space group P2_1/c (COD 1557154).", "No moments survive from a start with parallel spins.", "The band gap is indirect, from Γ to a point near k = (0.16, 0, 0.43). The least direct gap lies at Γ. Here k is in the reciprocal axes of the conventional cell."]}, "run_times": {"relaxation_and_ground_state": ["The learned potential PET-MAD, first guess at the structure, which DFT may not use (16 atoms): 18 s on 4 vCPUs (AMD EPYC).", "Our DFT code, r²SCAN+rVV10 single point, 2 runs (16 atoms, 18 k-points, spin-polarised): 56 s each on 16 vCPUs (Intel Xeon).", "Our DFT code, r²SCAN+rVV10 single point (16 atoms, 12 k-points): 21 s on 4 vCPUs (AMD EPYC).", "Our DFT code, r²SCAN+rVV10 relaxation, 4 runs (16 atoms): from 61 s (12 k-points, 9 steps) to 7.0 min (18 k-points, 26 steps) on 16 vCPUs, summing to 11 min.", "Our DFT code, r²SCAN+rVV10 single point with band energies, 3 runs (16 atoms, 18 k-points): from 13 s (bands at 22 k-points) to 27 s (bands at 75 k-points) on 16 vCPUs, summing to 58 s.", "Our DFT code, r²SCAN+rVV10+SOC single point with band energies, 2 runs (16 atoms, 12 k-points): 78 s (bands at 14 k-points) and 25 min (with a search for the band edges over many further k-points) on 16 vCPUs (Intel Xeon).", "Together these used 11 vCPU-hours."]}}